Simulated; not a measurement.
{"subject": "Diffusion of one Re adatom on bare α-Al₂O₃(0001)", "series": ["Adatoms on bare α-Al₂O₃(0001), in which the adatom changes", "Re adatoms on bare faces of compounds and semiconductors, in which the substrate changes"], "substrate": "The cell has Al₅₆O₈₄ and one adatom, in 12.58 × 12.58 Å at 120°, and is 22.3 Å high. The slab was cut from the bulk crystal, with 4 Al–O₃–Al layers, of which the lowest is held. Its back is bare. Its lattice constants are r²SCAN+rVV10's. The clean slab was relaxed in each semilocal method, also from one random shake, which found nothing lower by over 0.02 eV.", "method": {"r²SCAN+rVV10": "Plane-wave PAW in the DFT code, with a cutoff of 570 eV (the middle of a smooth one), 2 × 2 k-points centred on Γ, Gaussian smearing of 0.01 eV extrapolated to zero, and a dipole correction. Spin is collinear, with a free moment. Each site and saddle is converged to 0.03 eV/Å on DFT's own forces, and each saddle's DFT curvature along its path is negative or nearly zero, unless a doubt says otherwise. Forces had an SCF tolerance of 1e-6 eV an atom, which is looser than the default. Each energy had the default, and the program's search for lower electronic states.", "rev-vdW-DF2": "Converged in the same way in the same cell, with a cutoff of 510 eV. Its points began at r²SCAN+rVV10's, and it had no search of its own for other sites or paths.", "PBEsol": "Converged in the same way in the same cell, with a cutoff of 510 eV. Its points began at r²SCAN+rVV10's, and it had no search of its own for other sites or paths.", "HSE06+D3(BJ)": "Single points on r²SCAN+rVV10's structures, at 510 eV, with the search for lower electronic states. D3 has its published weights, under which its coefficients can jump along a path, so the barriers are HSE06's without it. Only each route's highest saddle was repeated.", "search": "The learned potential PET-MAD-S v1.6.0 and then PET-OMat-S v1.0.0, corrected to this case's 95 r²SCAN+rVV10 points, proposed the structures. From 11 unlike places it found 3 sites and traced 4 paths between sites. Exchange with the surface's atoms isn't covered. Every energy here is DFT's, but which sites a saddle joins, and the stability of each point in other directions, rest on that corrected potential. Routes that stop at a minimum beneath the surface weren't sought.", "left_out": "The energies have no zero-point or thermal part, and no spin–orbit coupling. The cell is neutral, and the surface has no defects but those named."}, "known_errors": ["Against 87 measured barriers on flat faces, mostly of metals, r²SCAN+rVV10's median error is 26% (0.08 eV), more often too high than too low, which misses our mark of 20%. Between cases that share an adatom or a substrate and differ by over 0.1 eV, it has the right order in 169 of 186 pairs, with a mean error of 47% of the mean difference. The measurements have errors too, and those of different laboratories sometimes differ severalfold. Only 9 of them aren't on metals (Ge(001), Si(001), TiO2(110), graphene), and there the median error is 31% (0.09 eV), or 26% in PBEsol.", "Against 26 measured adsorption energies of metal atoms, nearly all on metals, r²SCAN+rVV10's median error is 26% (0.53 eV; always guessing the measured median gives 15%), and it binds too strongly in 21. That misses our mark of 10%.", "A harder search from other starts, begun on another potential, was made for 19 random cases of this sort (4 slower ones, on the less symmetric faces above all, had not ended, and may do worse). It changed 1 of 18 barriers by over 0.03 eV (+0.12 eV), and 3 more had a value in only one of the searches. Rearranged structures are only met by chance, and it met one over 0.1 eV below the usual search's lowest in 4 of those cases. In one its lowest site was 0.1 eV (3%) lower.", "Thicker or wider slabs of this sort weren't tried with an adatom."], "meanings": "An adsorption energy is from the clean slab and the free atom, and is negative where the atom binds. A barrier for hopping is the highest saddle on the lowest route that was found from the adatom's lowest site to a copy of it, less that site's energy. A structure counts as rearranged, and not as a site, if an atom of the slab has left its place, or if the adatom lies over 2 Å below where it would touch the slab from above (by covalent radii).", "energies_eV": {"barrier for hopping, in the easiest direction": {"r²SCAN+rVV10": 0.24, "rev-vdW-DF2": 0.215, "PBEsol": 0.245, "HSE06": 0.191}, "adsorption energy": {"r²SCAN+rVV10": -1.697, "rev-vdW-DF2": -1.31, "PBEsol": -1.494, "HSE06+D3(BJ)": -1.561}}, "agreement_between_methods": ["The barrier for hopping spans 0.054 eV among these 4 methods, or 24% of their mean size.", "The adsorption energy spans 0.387 eV among these 4 methods, or 26% of their mean size.", "They agree on the sign of each energy that more than one of them gives."], "rates_per_second": {"about": "At 25, 100, 250 and 400 °C, for crossing one copy of that saddle from the site that its barrier counts from, by transition-state theory with no tunnelling or recrossing. Every method takes r²SCAN+rVV10's prefactors, which treat the adatom alone, on a held slab, as a quantum harmonic oscillator. The prefactors haven't been checked against measurements, and an error of 0.1 eV in a barrier changes a rate 49-fold at 25 °C and 5.6-fold at 400 °C.", "hopping, in the easiest direction": {"prefactor": "1.6e12, 1.5e12, 1.5e12, 1.5e12 (from vibrations of 1.3, 1.9 and 3.3 THz at the site, and 1.7 and 3.2 THz across the saddle)", "r²SCAN+rVV10": "1.4e8, 8.9e8, 7.5e9, 2.5e10", "rev-vdW-DF2": "3.6e8, 1.9e9, 1.3e10, 3.8e10", "PBEsol": "1.1e8, 7.6e8, 6.7e9, 2.3e10", "HSE06": "9.2e8, 4.1e9, 2.2e10, 5.7e10", "fastest_over_slowest": "8.2, 5.4, 3.3, 2.5"}}, "routes_in_r²SCAN+rVV10": {"barrier for hopping, in the easiest direction": "Routes of this height span the whole plane. On the corrected potential one of them has 2 moves, of 1.0 and 3.8 Å, and advances by (-3.6, -3.1) Å."}, "sites_and_saddles_in_r²SCAN+rVV10": {"lowest site": {"nearest_neighbours_A": "1 O at 2.29, 1 O at 2.44, 1 Al at 2.59", "height_over_the_clean_slab's_outermost_atom_A": 1.81, "most_displaced_atom_of_the_slab": "Al, by 0.43 Å", "adatom's_Bader_charge_e": 0.05, "adatom's_Hirshfeld_moment_muB": 4.74, "cell's_moment_muB": 5.0, "highest_filled_and_lowest_empty_level_at_the_sampled_k_points_from_the_vacuum_eV": {"r²SCAN+rVV10": [-4.76, -2.58], "HSE06+D3(BJ)": [-5.12, -2.22]}, "atoms_around_the_adatom_A": "Re 0.00 0.00 0.00; O 0.86 -0.65 -2.02; O -0.76 1.32 -1.90; Al 2.16 0.41 -1.37; O -1.70 -1.07 -1.93; Al -0.53 -0.15 -3.20; O 1.89 2.00 -2.00; Al -2.36 1.95 -1.85; Al -1.46 -2.75 -1.85; Al 0.38 2.44 -2.82; Al 1.26 -2.21 -2.84; O 0.13 -3.31 -1.96; O 3.67 -0.20 -1.94"}, "saddle of the hop": {"energy_over_the_lowest_site_eV": 0.24, "nearest_neighbours_A": "1 O at 2.38, 1 Al at 2.57", "height_over_the_clean_slab's_outermost_atom_A": 1.97, "most_displaced_atom_of_the_slab": "Al, by 0.40 Å", "adatom's_Bader_charge_e": 0.03, "adatom's_Hirshfeld_moment_muB": 4.77, "cell's_moment_muB": 5.0, "highest_filled_and_lowest_empty_level_at_the_sampled_k_points_from_the_vacuum_eV": {"r²SCAN+rVV10": [-5.06, -2.55], "HSE06+D3(BJ)": [-5.43, -2.25]}, "adatom's_rough_share_of_the_motion_along_the_path": 0.98, "atoms_around_the_adatom_A": "Re 0.00 0.00 0.00; O -0.41 -0.95 -2.14; Al -2.00 -0.37 -1.57; O 0.34 1.61 -2.04; O 2.22 -0.29 -2.10; Al 0.72 0.12 -3.05; O -2.24 1.24 -2.16; Al 1.63 2.72 -2.03; Al 2.54 -1.95 -2.01; O 1.23 -3.01 -2.11; Al -1.09 2.18 -3.26; Al -0.18 -2.47 -3.27; O -3.24 -1.43 -2.11"}, "other site 1": {"energy_over_the_lowest_site_eV": 0.245, "nearest_neighbours_A": "1 O at 2.45, 1 O at 2.54, 1 Al at 2.58", "height_over_the_clean_slab's_outermost_atom_A": 1.98, "most_displaced_atom_of_the_slab": "Al, by 0.39 Å", "adatom's_Bader_charge_e": 0.04, "adatom's_Hirshfeld_moment_muB": 4.78, "cell's_moment_muB": 5.0, "highest_filled_and_lowest_empty_level_at_the_sampled_k_points_from_the_vacuum_eV": {"r²SCAN+rVV10": [-5.17, -2.46]}, "atoms_around_the_adatom_A": "Re 0.00 0.00 0.00; O 0.44 1.26 -2.05; O -0.31 -1.30 -2.15; Al -1.89 -0.73 -1.59; Al 0.82 -0.24 -3.05; O -2.13 0.88 -2.19; O 2.33 -0.64 -2.12; Al 1.74 2.38 -2.10; Al -1.00 1.83 -3.29; Al 2.64 -2.30 -2.01; O -1.18 3.32 -2.12; O -3.14 -1.78 -2.12; O 1.33 -3.36 -2.13"}}, "clean_surface": {"band_edges_on_a_Γ_centred_3x3_mesh_from_the_vacuum_eV": {"r²SCAN+rVV10": [-6.64, -1.28], "HSE06+D3(BJ)": [-7.36, -1.19]}, "the_same_at_the_k_points_of_the_adatom's_runs,_which_can_miss_the_edges": {"r²SCAN+rVV10": [-6.65, -1.28], "HSE06+D3(BJ)": [-7.36, -1.19]}}, "free_atom": {"moment_muB": {"r²SCAN+rVV10": 5.0, "rev-vdW-DF2": 5.0, "PBEsol": 5.0, "HSE06+D3(BJ)": 5.0}}, "run_times": ["r²SCAN+rVV10 relaxation of a clean slab (140 atoms): 122 s on 16 vCPUs (AMD EPYC).", "search for sites and paths on the learned potential PET-MAD-S v1.6.0 (141 atoms): 1,015 s on 16 vCPUs (AMD EPYC).", "r²SCAN+rVV10 single points that steer the search in the DFT code, 21 runs (141 atoms): 14 to 26 s each on one H100.", "search for sites and paths on the learned potential PET-OMat-S v1.0.0, corrected to the DFT points so far, 5 runs (141 atoms): 323 to 3,277 s each on 16 vCPUs (AMD EPYC, Intel Xeon).", "r²SCAN+rVV10 points that settle a minimum, and its search for lower states, in the DFT code, 3 runs (141 atoms): 49 to 82 s each on one H100.", "r²SCAN+rVV10 points that settle a saddle, and its search for lower states, in the DFT code, 5 runs (141 atoms): 45 to 169 s each on one H100.", "r²SCAN+rVV10 single point of a clean slab, with the search for lower states, in the DFT code (140 atoms): 86 s on 16 vCPUs (AMD EPYC).", "r²SCAN+rVV10 states of a free atom in the DFT code (1 atoms): 43 s on 8 vCPUs (AMD EPYC).", "r²SCAN+rVV10 single point of a clean slab, for its band edges, in the DFT code (140 atoms): 7 s on one H200.", "r²SCAN+rVV10 single points for the adatom's vibrations in the DFT code, 2 runs (141 atoms): 50 to 60 s each on one H100.", "rev-vdW-DF2 relaxation of a clean slab, 2 runs (140 atoms): 38 to 156 s each on 16 vCPUs (AMD EPYC).", "rev-vdW-DF2 single point of a clean slab, with the search for lower states, in the DFT code (140 atoms): 111 s on 16 vCPUs (AMD EPYC).", "rev-vdW-DF2 states of a free atom in the DFT code (1 atoms): 25 s on 8 vCPUs (AMD EPYC).", "rev-vdW-DF2 points that settle a saddle, and its search for lower states, in the DFT code (141 atoms): 48 s on one H100.", "rev-vdW-DF2 points that settle a minimum, and its search for lower states, in the DFT code, 2 runs (141 atoms): 35 to 101 s each on one H100.", "PBEsol relaxation of a clean slab, 2 runs (140 atoms): 20 to 128 s each on 16 vCPUs (AMD EPYC).", "PBEsol single point of a clean slab, with the search for lower states, in the DFT code (140 atoms): 84 s on 16 vCPUs (AMD EPYC).", "PBEsol states of a free atom in the DFT code (1 atoms): 14 s on 8 vCPUs (AMD EPYC).", "PBEsol points that settle a saddle, and its search for lower states, in the DFT code (141 atoms): 169 s on one H100.", "PBEsol points that settle a minimum, and its search for lower states, in the DFT code, 2 runs (141 atoms): 66 to 70 s each on one H100.", "HSE06+D3(BJ) single point of a clean slab, with the search for lower states, in the DFT code (140 atoms): 36 s on one H200.", "HSE06+D3(BJ) states of a free atom in the DFT code (1 atoms): 29 s on 8 vCPUs (AMD EPYC).", "HSE06+D3(BJ) single point of a clean slab, for its band edges, in the DFT code (140 atoms): 9 s on one H200.", "HSE06+D3(BJ) single points, with the search for lower states, in the DFT code (141 atoms): 95 s on one H100."]}